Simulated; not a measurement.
{"defect": "a dangling bond on Si, backed by three Si", "passivant": "P in place of the Si", "place": "0.7 Å into the Si from interface 2, the lower (001) face of Si under HfO₂", "stack": "HfO₂ on Si(001)", "series": ["one dangling bond's passivants (at H124, a dangling bond on Si, backed by three Si) in a stack of HfO₂ on Si(001), by the passivant", "P in place of the Si on the dangling bonds in a stack of HfO₂ on Si(001)"], "model": "The clean cell has 237 atoms and is 10.9 × 10.9 Å in the plane. It repeats 17 Å of Si and 14 Å of amorphous HfO₂, with no vacuum. The cell is a periodic stack of 17 Å of Si(001), at its own r²SCAN lattice in the plane, and 14 Å of amorphous HfO₂, of about 10.0 g/cm³. The channel's two faces have 24 Si–O and 4 Si–H bonds, and 2 Si–Si between their own atoms. The film has just enough oxygen to close every shell. The learned potentials NEP89 and PET-MAD melted the film and cooled it over about 160 ps, with restraints that kept the faces' chosen bonds, the layers and a small dipole, and kept it from crystallising. It was chosen from several such quenches for a clean gap and a weak field in the channel, in r²SCAN. r²SCAN made and undid 24 defects in it, to let it settle, and relaxed its atoms and its period. A real interface has many local structures, and this is only one model.", "method": "Plane-wave PAW DFT in our DFT code, with waves that fade out about a cutoff of 510 eV and end at 561, the one k-point (¼, ¼, ¼) and 0.01 eV of Gaussian smearing. The meta-GGA r²SCAN and the screened hybrid HSE06 each relaxed all the atoms, at a fixed lattice. The learned potential PET-MAD, which knows no charge, relaxed 9 starts of the bare defect and 16 with the passivant, and proposed their forms. Rough neutral single points, and then the relaxed states' orbitals, suggested which charges could be stable with the Fermi level between about -1.6 and 2.7 eV on HSE06's scale below. No charge past ±4 was tried, nor past ±2 in a cell that differs from the clean one only by an O atom or an added H. r²SCAN relaxed the likeliest forms, and any that were built by rule, with the charge +1, 0 or −1 when bare and +2, +1, 0, −1 or −2 with the passivant. HSE06 relaxed the lowest of them, and further starts. Each charge's lowest state was then solved again with a free spin and a search for lower electronic states. A charge counts only if it stays at the defect, and its periodic images are removed by this study's own solution of Komsa and Pasquarello's model for layered dielectrics. The single points are only of the charges that HSE06 holds. So small a cell can't show a shallow level. A layer's band edges are calculated apart, in the same functional on a k-mesh, and lined up by the potential at its inner atoms. They are the bulk material's, and lack a thin layer's confinement, though a monolayer's are those of the lone sheet. A crystal's have r²SCAN's shift from spin–orbit coupling, which nothing else has, and a glass's lie in the tails of its bands. No energy has vibrations or temperature.", "known_errors": "Against 10 measured activation energies of H₂'s reaction with dangling bonds and of the H's loss, with zero-point terms, HSE06 was 0.35 eV off on average (16% of their size). That missed our marks, but beat predicting no change between like cases. The others' mean misses were: HISS 0.36 eV (17%), r²SCAN 0.39 eV (18%). At the Si and Ge of a channel, its barriers counted from H₂ in the gas were on average 0.33 eV too low (21%), and its energies to free an H atom 0.48 eV too high (18%). Some of the measured barriers count from H₂ dissolved in the oxide, which could move that first error by 0.1 eV (6%) either way. Those are all in Si, SiGe, SiC or SiO₂, and no other material's, passivant's or step's energy was checked. r²SCAN's anharmonic X–H stretches were on average 2.6% from 12 measured ones, some of them on free surfaces. That failed our check, as it did no better between like cases than predicting no change. Against 10 measured levels of dangling bonds at Si and SiC under SiO₂, HSE06 was 0.58 eV off on average (28% of the gap). That failed our check, as it did no better between like cases than predicting no change. On Si its +1/0 levels were on average 0.31 eV too low (28%), and its 0/−1 levels 0.13 eV too high (12%). On SiC those of a C adatom over a second-layer C, which may not be the measured centre, were 2.01 eV too high (62%). Against 46 measured levels of main-group defects in bulk crystals, placed in the middle of such stacks' channels, HSE06 gave a value for 43, and was 0.13 eV off on average (7% of the gap). That missed our marks, but beat predicting no change between like cases. Against 24 measured levels of transition metals placed likewise, HSE06 was 0.18 eV off on average (13% of the gap). That passed our check. Against 9 measured levels in insulators, which are less surely assigned, HSE06 gave a value for 7, and was 0.54 eV off on average (8% of the insulator's calculated gap), mostly too low. That missed our marks, but beat predicting no change between like cases. Against 36 measured valence offsets at insulators, HSE06 was 0.73 eV off on average (36% of their size), mostly too low. That missed our marks, but beat predicting no change between like cases. HSE06's isotropic hyperfine couplings were a median of 22% from 9 measured ones. That missed our marks, but beat predicting no change between like cases. This stack's HSE06 barrier for holes from Si into amorphous HfO₂, as a mean over its interfaces, is 0.20 eV (8%) under the median of 6 laboratories' measurements, which span 0.6 eV. This stack's HSE06 barrier for electrons from the valence edge of Si into amorphous HfO₂, as a mean over its interfaces, is 0.07 eV (2%) under one laboratory's measurement. A 4×4 k-mesh moved r²SCAN's formation energies of seven defects by up to 0.03 eV (about 1%) in a stack on Si that is 12 Å wide, and a Si vacancy's by 0.18 eV (about 5%) in one of 11 Å. The search for forms had one round unless the method says two, and it can miss a lower one, above all in a glass. After one round, a harder search put some charge over 0.1 eV lower in r²SCAN in 18 of 70 random defects, by 0.55 eV on average (19% of those formation energies) and up to 1.3. After two, a third round did so in 8 of 50 others, by 0.47 eV on average (23% of those formation energies) and up to 1.0. A state with fewer than two unpaired electrons had our DFT code's light search for lower electronic states, and its standard one lowered none of 180 such states. In 139 defects, VASP's r²SCAN levels on the same structures differed by 0.02 eV on average (0.8% of the first layer's HSE06 gap). In 73 cases drawn at random, a wider search from another seed found a passivated form over 0.1 eV lower in r²SCAN for 21, by up to 3.44 eV (74% of its binding energy). In 69 cases, VASP's r²SCAN binding energy on the same structures differed by 0.03 eV on average (0.5%).", "notes": ["Bare: At a level outside the gap of Si, one of the two charges would in time give its carrier to those bands. It stays at the defect here, since this thin cell's gap is wider or its own atoms hold it.", "With the passivant: Other charges were tried only in r²SCAN, which gave none that HSE06 took up. This cell can't show a shallow level."], "conventions": "Edges, levels and orbitals count from each functional's own valence edge of Si, where that layer comes nearest to the bare defect. A built-in field makes that edge vary with depth, which moves any energy that changes the charge. A binding energy is what it takes to remove the passivant, and a reaction energy is negative where passivation gives energy off. A solid element has its r²SCAN structure, a dense k-mesh, and no spin unless it's Cr, Mn, Fe, Co or Ni. An energy at an edge or at mid-gap has the Fermi level there in Si, and each defect in its lowest held charge. Atoms keep their numbers in the clean stack, added ones follow those, and z runs across the layers. Each near atom is at its periodic image nearest the defect, so a bond may cross the cell's edge. An IAO charge is an atom's charge in our DFT code's intrinsic atomic orbitals.", "band_edges_eV": {"HSE06": {"Si": {"valence": 0.0, "conduction": 1.13}, "amorphous HfO₂": {"valence": -2.86, "conduction": 2.69}}, "HISS": {"Si": {"valence": 0.0, "conduction": 1.41}, "amorphous HfO₂": {"valence": -3.22, "conduction": 3.13}}, "TASK": {"Si": {"valence": 0.0, "conduction": 1.0}, "amorphous HfO₂": {"valence": -2.6, "conduction": 2.71}}, "r²SCAN": {"Si": {"valence": 0.0, "conduction": 0.76}, "amorphous HfO₂": {"valence": -2.33, "conduction": 2.11}}, "G₀W₀ from HSE06, in the bulk crystal, on HSE06's scale, with no like correction to the defect's levels": {"known_error": "G₀W₀'s edges aren't shown to be better than the hybrids'. It has no vertex terms or vibrations, its gap of Si is 1.41 eV, or 26% over the 1.12 measured at room temperature, and a start from r²SCAN made seven crystals' gaps 6 to 15% narrower.", "Si": {"valence": -0.55, "conduction": 0.86}}}, "reaction_energy_at_mid-gap_eV": {"exchanging atoms with black P and Si": {"HSE06": -1.13, "HISS": -1.29, "r²SCAN": -1.05}}, "effect on the gap of Si": {"bare, it has a deep level in the gap; with the passivant, it is neutral across the gap": ["HSE06", "HISS"], "bare, it has the charge −1 across the gap, as a fixed charge or an ionised acceptor; with the passivant, it is neutral across the gap": ["r²SCAN"]}, "lowest_held_charges_as_the_Fermi_level_rises_through_that_gap": {"bare": {"HSE06": ["0", "−1"], "HISS": ["+1", "0", "−1"], "TASK": ["−1"], "r²SCAN": ["−1"]}, "passivated": {"HSE06": ["0"], "HISS": ["0"], "r²SCAN": ["0"]}}, "charge_transition_levels_eV": {"bare": {"+1/0": {"HSE06": -0.11, "HISS": 0.03, "TASK": -0.63, "r²SCAN": -0.42}, "0/−1": {"HSE06": 0.05, "HISS": 0.3, "TASK": -0.27, "r²SCAN": -0.15}}, "passivated": "No deep level was found."}, "agreement_of_the_functionals": {"all_give_the_reaction_with_the_elements_one_sign": true, "all_give_one_effect_on_the_gap": false}, "bare_at_mid-gap_in_HSE06": [{"charge": "−1", "net_spin_moment_mu_B": 0, "atoms": [{"atom": "Si6", "bonds_angstrom": {"Si13": 2.354, "Si7": 2.422, "Si14": 2.428, "Hf169": 3.15}, "bond_angles_degrees": [94.8, 96.6, 100.1, 100.3, 104.0, 154.0], "iao_charge": -0.39, "iao_charge_in_the_clean_stack": 0.05}], "new_bonds_angstrom": {"Si6–Hf169": 3.15}, "largest_move_of_a_host_atom_angstrom": {"within 5 Å": 0.42, "beyond": 0.15}, "localised_orbitals": [{"eV": -0.51, "spin": "both", "filling": 1.0, "share_on_the_near_atoms": 0.55, "largest_shares": {"Si6": 0.22, "Si7": 0.06, "Si13": 0.05, "Si21": 0.04}}], "included_correction_for_periodic_images_eV": 0.03}], "passivated_in_HSE06": [{"charge": "0", "net_spin_moment_mu_B": 0, "atoms": [{"atom": "P238", "bonds_angstrom": {"Si13": 2.287, "Si14": 2.338, "Si7": 2.369}, "bond_angles_degrees": [100.3, 105.5, 105.5], "iao_charge": -0.34}], "new_bonds_angstrom": {"Si7–P238": 2.37, "Si13–P238": 2.29, "Si14–P238": 2.34}, "largest_move_of_a_host_atom_angstrom": {"within 5 Å": 0.14, "beyond": 0.06}, "included_correction_for_periodic_images_eV": 0.0, "near_atoms_angstrom": {"P238": [0.0, 0.0, 0.0], "Si13": [-0.89, -1.69, 1.25], "Si14": [1.75, 0.88, 1.28], "Si7": [-1.56, 1.78, 0.14], "O125": [-1.63, 2.22, -1.41], "Hf169": [-1.36, -1.39, -2.93], "Si21": [-2.24, -0.46, 2.71], "Si24": [0.59, 2.34, 2.7], "Si10": [-3.46, 0.96, 1.32], "Si5": [-2.05, -3.26, -0.15], "Si15": [-0.74, 3.66, 1.28], "Si3": [3.38, 2.04, 0.05], "O121": [2.73, 2.53, -1.33], "O123": [-2.58, -2.58, -1.57], "O137": [0.8, 1.77, -3.51], "Si22": [0.57, -3.11, 2.49], "Si17": [3.23, -0.52, 2.5]}}], "charges_tried_and_not_held_with_the_passivant": {"r²SCAN": {"+2": "a hole lay in the stack's own filled states, wholly or in part", "+1": "a hole lay in the stack's own filled states, wholly or in part", "−1": "an electron lay in the stack's own empty states, wholly or in part", "−2": "an electron lay in the stack's own empty states, wholly or in part"}}, "run_times": ["r²SCAN relaxation in our DFT code, 17 runs (236 to 237 atoms): 109 to 1,108 s each on 16 vCPUs (AMD EPYC, AMD EPYC 9755, Intel Xeon).", "search of the defect's forms with the learned potential PET-MAD, 2 runs (236 atoms): 213 to 241 s each on 16 vCPUs (AMD EPYC).", "r²SCAN single point with a search for lower states in our DFT code, 5 runs (236 to 237 atoms): 208 to 522 s each on 16 vCPUs (AMD EPYC).", "r²SCAN rough single points on the proposed forms in our DFT code, 3 runs (236 atoms): 82 to 292 s each on 16 vCPUs (AMD EPYC, Intel Xeon).", "HSE06 relaxation in our DFT code, 2 runs (236 to 237 atoms): 495 to 712 s each on 16 vCPUs (AMD EPYC).", "HSE06 single point with a search for lower states in our DFT code, 5 runs (236 to 237 atoms): 941 to 1,277 s each on 32 vCPUs (AMD EPYC).", "HSE06 relaxation in our DFT code, 2 runs (236 atoms): 27 to 39 s each on one H200.", "HSE06 relaxation in our DFT code (236 atoms): 22 s on one H100.", "HISS single point with a search for lower states in our DFT code, 2 runs (236 atoms): 73 to 99 s each on one H200.", "HISS single point with a search for lower states in our DFT code, 2 runs (236 to 237 atoms): 1,365 to 1,511 s each on 32 vCPUs (AMD EPYC).", "HISS single point with a search for lower states in our DFT code (236 atoms): 79 s on one H100.", "TASK single point with a search for lower states in our DFT code, 4 runs (236 to 237 atoms): 240 to 563 s each on 16 vCPUs (AMD EPYC)."]}